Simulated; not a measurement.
{"fragment": "Si2Cl6", "formula": "Si2Cl6", "covered_by": "Cl*, 6 in the cell, or 5.2 a nm²", "face": "NiSi(111)", "about": "Part of a network of reactions for the thermal atomic layer deposition of NiSi on itself. The slab was cut from the crystal at rev-vdW-DF2's lattice (a = 5.156, b = 3.364, c = 5.600 Å), and is 8.2 Å thick, with its lowest 57% of atoms held and Ni and Si outermost. In rev-vdW-DF2 it had the lowest surface energy, by only 1 to 3%, of 39 endings of 9 low-index faces that aren't polar, each in its smallest cell, at chemical potentials midway between those of the film's equilibria with its two neighbouring solids. In rev-vdW-DF2's tests of this slab with Cl, CO and an adatom, a finer k-mesh than the energies' moved an energy of adsorption by up to 0.01 eV (0.8%), a wider cell (where the site was the same) by 0.009 eV (0.7%), and more held layers by 0.03 eV (2.3%), where the percentages are of those energies' mean size.", "method": "Plane-wave PAW DFT in our DFT code. rev-vdW-DF2 made the structures and vibrations, from starts that learned potentials proposed, and r²SCAN+rVV10, optB88-vdW and RPBE are single points on those structures. optB88-vdW is close kin to rev-vdW-DF2, so their agreement shows little. RPBE has no dispersion, so it binds large fragments too weakly, to the slab and to each other. A star marks what is adsorbed. Energies are electronic, with no zero-point energy unless they say so. PET-MAD ran with D3 dispersion. The slab is Ni42Si48, with its lowest 51 atoms held, in a cell of 1.16 nm² by 30 Å, with a dipole correction. Its k-mesh is 2×2 shifted for structures and 3×3 shifted for energies, which are extrapolated from a Gaussian smearing of 0.2 eV. Each energy had a search for lower electronic states. rev-vdW-DF2's also tested for a magnet, and the other methods have spin only where it found one. In a bond or a structure the slab's atoms are marked (s) and the layer's (l), and z is from the slab's highest atom under the layer alone. Atoms count as bonded within 1.22 times the sum of their covalent radii plus 0.1 Å, and hollows of different stacking aren't told apart. Wavenumbers are with the slab held still, so by the reduced mass the stretch of a bond to one of its atoms is too low, by up to about half where that atom is much the lighter. The layer is held still too, so the stretch of a heavy atom's bond to one of its light atoms can be several times too low. The layer's copies are spectators, and whatever the equation names is added to them. Every structure has that same count, which stay whole on the slab but are arranged anew, and its energy is taken against the layer alone, as its own search arranged it, which needn't be the lowest way. What is added can squeeze the spectators into the rest of a small cell, which can cost more than on a wide face at this coverage. Only a metal atom that is added, bare or in a complex, may bond to spectators, and not if one of its ligands is their like. Any other bond to one counts as another species, and so as another step. Whether such a layer would form, or last at a process's temperature, isn't tested here.", "the_layer_alone_in_rev-vdW-DF2": {"copies_by_their_bonds": {"Cl to 1 Si": 6}}, "known_errors": ["Against 9 binding energies of H, O and small molecules on Ru, Rh and Ir, derived from measurements, the mean absolute error was 0.33 eV (29% of the mean size) in rev-vdW-DF2, 0.49 (43%) in r²SCAN+rVV10, 0.33 (29%) in optB88-vdW and 0.29 (25%) in RPBE. In rev-vdW-DF2, all of them were too strong. RPBE's error is mostly that of NH₃ and two alkanes, which it binds too weakly or not at all. In rev-vdW-DF2, 7 differences between them of over 0.2 eV (0.61 on average) were 25% off, and 100% had the right sign. So rev-vdW-DF2 missed our pass mark (0.2 eV and 25%, with differences under 50% off and 85% right in sign). Trends between faces are barely tested. No measured case had a halogen, a precursor or a large ligand, or was on Mo or a compound.", "That check is of clean faces. Among spectators only two values were checked, water's binding among O on Ru and CO's barrier to burning among O on Rh (with 0.44 of a layer, against the measured 0.5), and the mean absolute error was 0.18 eV (20% of the mean size) in rev-vdW-DF2, 0.33 (37%) in r²SCAN+rVV10, 0.18 (21%) in optB88-vdW and 0.27 (30%) in RPBE. These are too few for a pass.", "A lower arrangement may exist. A fragment that is no step's reactant has seldom had such a start.", "Of 161 random states and tops on covered faces, a search twice as long from another seed found one lower by over 0.1 eV for 29 (18%), by 1.12 eV at most, and only a higher one for 25. It found one for 1 of the 2 that had none.", "In 14 random cases with no spin in the narrower cells, VASP's r²SCAN+rVV10 gave the saddles' heights over their two ends within 0.008 eV of this program's on average (1.0% of their mean size), and 0.04 eV at worst."], "search": "The learned potential PET-MAD relaxed 56 starts, and then 48 changes to the lowest. The starts brought the free molecule down onto the layer or into a hole in it, or took its poses from the clean face, so a lower form may lie behind a barrier. Another learned potential relaxed the lowest again. DFT relaxed 6 of the proposed structures.", "reaction": "Si2Cl6(g) → Si2Cl6*", "its_energy_eV": {"covered": {"rev-vdW-DF2": -0.47, "r²SCAN+rVV10": -0.51, "optB88-vdW": -0.67, "RPBE": 0.33, "range": "1.00 eV, 202% of their mean size (0.20 eV without RPBE)", "signs": "differ, but only by RPBE's"}, "clean": {"rev-vdW-DF2": -0.54, "r²SCAN+rVV10": -0.58, "optB88-vdW": -0.71, "RPBE": 0.39}}, "rise_from_the_clean_face_eV": {"rev-vdW-DF2": 0.07, "r²SCAN+rVV10": 0.07, "optB88-vdW": 0.04, "RPBE": -0.06, "range": "0.13 eV, of values near zero (0.03 eV without RPBE)", "signs": "differ, but only by RPBE's"}, "in_rev-vdW-DF2": {"bonded": "it lies clear of the slab", "bonded_on_the_clean_face": "no bond to the slab", "bonds_to_the_slab_Å": "none, and the nearest contact is 3.62 Å", "own_bonds_Å": {"Cl1–Si2": 2.05, "Si2–Cl3": 2.05, "Si2–Cl4": 2.05, "Si2–Si5": 2.34, "Si5–Cl6": 2.05, "Si5–Cl7": 2.05, "Si5–Cl8": 2.05}, "bader_charge_e": -0.0, "bader_charges_e": {"Cl1": -0.71, "Si2": 2.16, "Cl3": -0.72, "Cl4": -0.71, "Si5": 2.14, "Cl6": -0.73, "Cl7": -0.71, "Cl8": -0.71}, "work_function_eV": {"the_layer_alone": 5.55, "with_it": 5.48}, "wavenumbers_cm-1": "6 16 20 28 30 35 49 58 60 117 118 121 165 166 197 198 227 330 432 559 566 574 581 593", "to_the_nearest_spectators_Å": ["Cl4–Cl(l) 3.64", "Cl4–Cl(l) 3.65", "Cl6–Cl(l) 3.72"], "structure_Å": "Cl1 0.00 0.00 5.26; Si2 -1.94 0.60 5.52; Cl3 -2.24 1.16 7.46; Cl4 -2.34 2.19 4.29; Si5 -3.35 -1.21 5.03; Cl6 -3.04 -1.86 3.11; Cl7 -5.31 -0.64 5.26; Cl8 -2.93 -2.74 6.32; Cl(l) -4.96 1.10 2.02; Cl(l) 0.20 1.31 1.82; Cl(l) 0.52 -2.13 2.05"}, "run_times": ["a search for a fragment's layers with the learned potential PET-MAD (106 atoms): 2,197 s on 16 vCPUs (AMD EPYC).", "anneals by molecular dynamics, and relaxations with a learned potential, and not DFT (96 atoms): 116 s on one shared H100.", "relaxations with a learned potential, and not DFT, 2 runs (96 to 104 atoms): 1 to 2 s each on one shared H100.", "rev-vdW-DF2 relaxation of a slab in our DFT code, 10 runs (96 to 104 atoms): 45 to 714 s each on 16 vCPUs (AMD EPYC, Intel Xeon).", "rev-vdW-DF2 single point on a slab in our DFT code, with a search for lower electronic states, 4 runs (96 to 104 atoms): 27 to 806 s each on 16 vCPUs (AMD EPYC, Intel Xeon).", "a search for a fragment's poses with the learned potential PET-MAD (98 atoms): 642 s on 16 vCPUs (AMD EPYC).", "a search for a fragment's poses among spectators with the learned potential PET-MAD (104 atoms): 520 s on 16 vCPUs (Intel Xeon).", "r²SCAN+rVV10 single point on a slab in our DFT code, with a search for lower electronic states, 2 runs (96 to 104 atoms): 464 to 498 s each on 16 vCPUs (Intel Xeon).", "optB88-vdW single point on a slab in our DFT code, with a search for lower electronic states, 2 runs (96 to 104 atoms): 59 to 80 s each on 16 vCPUs (AMD EPYC).", "RPBE single point on a slab in our DFT code, with a search for lower electronic states, 2 runs (96 to 104 atoms): 50 to 79 s each on 16 vCPUs (AMD EPYC, Intel Xeon).", "rev-vdW-DF2 force constants of an adsorbate by finite differences in our DFT code, 2 runs (104 atoms): 355 to 418 s each on 16 vCPUs (AMD EPYC)."]}